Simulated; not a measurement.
{"material": "Tm on β-Ga₂O₃(100)", "family": "contacts to zinc oxide and gallium oxide", "design": {"semiconductor": "beta-Ga2O3", "face": "(100)", "contact": "Tm"}, "name": "Tm on β-Ga₂O₃(100)", "semiconductor": "beta-Ga2O3", "semiconductor_face": "(100)", "contact": "Tm", "contact_structure": "hcp", "contact_space_group": "P6_3/mmc", "spin": "none, so any magnetic order is left out", "terminating_element": null, "segregated_element": null, "method": "Periodic cells of alternating semiconductor and contact, each with two interfaces and its own orientation of the contact, which takes the strain. The learned potential PET-MAD chose each cell's endings and arrangement. The DFT code then relaxed all but the semiconductor's middle in r²SCAN (PAW, 480 eV). That build's own runs of the bulk crystals set its energies and levels against tables of the crystals' lattices, energies of formation and HSE06 band edges. Those tables and the comparison with measurements were made beforehand, with older builds of the DFT code. A barrier joins r²SCAN's Fermi level to the bulk's HSE06 band edges through the electrostatic potential in that middle. It and the interface energy are means of the cell's two interfaces. The interface energy is against the bulk semiconductor and the strained contact, whose strain energy is r²SCAN's, at the chemical potentials given, which are in the middle of any range that is left free, and against the pure element for any added atoms. What any stress in that crystal adds to their difference is taken out. The comparison with measurements doesn't test that strain energy. The interface energy with no reservoir has each cell at the potentials that favour it least, of those that the two crystals allow. A relaxation has settled once its forces are under 0.12 eV/Å and the next step promises under 0.03 eV, or once they are under 0.35 eV/Å and two steps have gained under 0.03 eV.", "check_against_measurements": {"summary": "This method failed its comparison with measurements on such contacts. Against published electron barriers of 28 contacts on ZnO and β-Ga₂O₃, it was 0.57 eV off (root mean square), and 0.28 eV too low on average. The difference between two contacts was 0.75 eV off, which is worse than the 0.25 eV of predicting none, as it makes barriers vary with the metal far more than measured ones do. Compounds and interface energies are unchecked. That comparison came before the search was made to favour stoichiometric faces, and a rerun of most of its cases was still worse than predicting none. The calculated gaps of ZnO and β-Ga₂O₃ are only 2.50 and 4.19 eV, against a measured 3.35 (as quoted in Allen's thesis, University of Canterbury, 2008) and 4.88 (as quoted by Mock et al., Physical Review B 96, 245205, 2017), so hole barriers are probably too low. So these values are this method's, and aren't known to be a real contact's.", "properties": {}}, "notes": ["the 4f electrons of Tm are held in the core, as for a trivalent atom", "every interface is clean and at 0 K; the search lets the outer 3 to 4 Å of each crystal mix, which for a reactive metal can take up most or all of the contact, as that may be only 11 Å thick", "the search is short and can miss the lowest arrangement, and the barriers have no image lowering or band bending", "the k-mesh is shifted to leave out the zone's centre, so states at a band's very edge aren't sampled; a negative barrier means that the Fermi level lies in the band, and its size is rough", "the learned potential was given Y in place of Tm", "in choosing the cells, any more or less O than a stoichiometric face has was priced at whichever end of the semiconductor's range of chemical potentials favours it least"], "caution": "Some of these results are doubtful; see the notes after them.", "electron_barrier_eV": -0.12, "hole_barrier_eV": 4.31, "hse06_band_gap_eV": 4.19, "interface_energy_J_per_m2": -6.59, "interface_energy_with_no_reservoir_J_per_m2": -5.9, "values_are": "means over the cells", "cells_without_a_result": 0, "barrier_standard_error_eV": 0.27, "barrier_standard_error_is": "from the 0.27 eV by which such a contact's cells usually scatter", "chemical_potentials_against_the_elements_eV": {"Ga": -2.61, "O": -1.74, "Tm": 0.0}, "cells": [{"contact_face": "(0001)", "contact_strains_percent": [-1.4, -6.8], "area_angstrom2": 70.6, "formula": "Ga67O104Tm33", "electron_barrier_eV": -0.12, "hole_barrier_eV": 4.31, "interface_energy_J_per_m2": -6.59, "rough_electron_barriers_at_the_semiconductors_upper_and_lower_faces_from_the_field_in_its_middle_eV": [-0.04, -0.2], "k_mesh": [4, 2, 1], "largest_force_eV_per_angstrom": 0.536, "relaxation_settled": false, "thickest_mixed_layer_angstrom": 6.2, "contact_atoms": 33, "contact_atoms_over_3.6_angstrom_from_the_semiconductors": 0, "structure_from_the_learned_potential": {"lattice_angstrom": [[-6.077, 0.0, 0.0], [-3.038, -11.616, 0.0], [1.717, 2.695, 39.927]], "species": ["Ga", "Tm", "Tm", "Tm", "Tm", "Tm", "Tm", "O", "O", "O", "O", "Tm", "Tm", "Tm", "Tm", "Ga", "Tm", "Ga", "O", "O", "O", "O", "Tm", "Ga", "Ga", "Ga", "Tm", "Tm", "O", "O", "O", "O", "O", "O", "O", "O", "Ga", "Ga", "Ga", "Ga", "Ga", "Ga", "Ga", "Ga", "O", "O", "O", "O", "O", "O", "O", "O", "O", "O", "O", "O", "O", "O", "O", "O", "Ga", "Ga", "Ga", "Ga", "Ga", "Ga", "Ga", "Ga", "O", "O", "O", "O", "O", "O", "O", "O", "Ga", "Ga", "Ga", "Ga", "Ga", "Ga", "Ga", "Ga", "O", "O", "O", "O", "O", "O", "O", "O", "O", "O", "O", "O", "O", "O", "O", "O", "Ga", "Ga", "Ga", "Ga", "Ga", "Ga", "Ga", "Ga", "O", "O", "O", "O", "O", "O", "O", "O", "Ga", "Ga", "Ga", "Ga", "Ga", "Ga", "Ga", "Ga", "O", "O", "O", "O", "O", "O", "O", "O", "O", "O", "O", "O", "O", "Ga", "Ga", "O", "Ga", "Ga", "O", "O", "Ga", "Ga", "Ga", "Ga", "O", "O", "O", "O", "O", "O", "O", "O", "Ga", "Ga", "Ga", "Ga", "O", "Ga", "O", "Ga", "O", "Ga", "O", "Ga", "O", "O", "O", "O", "Tm", "Tm", "O", "O", "O", "O", "Tm", "Tm", "Tm", "O", "O", "O", "O", "Tm", "Tm", "Tm", "Ga", "Ga", "Tm", "Tm", "Tm", "Tm", "Ga", "Ga", "Ga", "Tm", "Tm", "Tm", "Tm", "Tm", "Tm", "Tm"], "cartesian_positions_angstrom": [[-2.163, -3.666, -16.317], [-1.755, -0.537, -16.186], [-4.78, -8.398, -15.9], [-1.749, -6.744, -15.91], [-5.21, -4.945, -16.497], [-4.778, -1.991, -15.633], [-8.065, -10.262, -15.086], [-6.762, -8.572, -15.12], [-4.274, -10.353, -15.097], [-5.738, -6.241, -14.864], [-0.101, -0.999, -14.089], [-1.622, -2.605, -13.332], [-6.389, -7.476, -13.061], [-3.941, -5.257, -13.317], [-4.726, -10.79, -12.96], [-3.264, -8.023, -13.049], [-4.771, -1.274, -12.254], [-7.741, -9.93, -12.198], [-2.603, -1.043, -12.011], [-5.522, -5.904, -11.807], [-2.277, -4.38, -12.248], [-6.459, -2.415, -11.485], [-6.778, -4.533, -10.54], [-3.256, -10.187, -10.37], [-5.998, -10.029, -10.316], [-3.68, -3.871, -10.536], [-1.57, -1.153, -9.905], [-4.313, -6.866, -10.042], [-2.782, -5.384, -9.706], [-6.159, -11.429, -9.07], [-3.078, -11.511, -9.026], [-5.832, -5.72, -9.043], [-3.102, -8.655, -8.995], [-5.986, -8.605, -8.937], [-3.048, -2.772, -8.892], [-6.33, -2.917, -8.816], [-7.593, -8.632, -7.96], [-4.693, -2.808, -7.922], [-4.532, -8.75, -7.729], [-1.667, -2.892, -7.58], [-2.998, -5.812, -6.987], [-6.188, -11.593, -7.146], [-9.118, -11.617, -7.114], [-6.023, -5.819, -7.173], [-4.439, -7.013, -7.214], [-7.588, -7.006, -7.15], [-1.603, -1.167, -7.11], [-4.616, -1.244, -6.998], [-4.492, -4.415, -6.946], [-7.626, -10.179, -6.935], [-1.542, -4.518, -6.852], [-4.575, -10.287, -6.851], [-3.048, -11.466, -5.099], [-6.113, -11.467, -5.106], [-6.036, -5.683, -5.148], [-3.042, -5.66, -5.062], [-3.038, -8.846, -4.931], [-6.076, -8.846, -4.931], [-6.076, -3.038, -4.931], [-3.038, -3.038, -4.931], [-7.596, -10.055, -4.864], [-4.557, -10.055, -4.864], [-4.557, -4.247, -4.864], [-1.519, -4.247, -4.864], [-6.076, -1.428, -4.054], [-3.038, -1.428, -4.054], [-6.076, -7.236, -4.054], [-3.038, -7.236, -4.054], [-4.557, -1.385, -3.02], [-1.519, -1.385, -3.02], [-4.557, -7.193, -3.02], [-7.596, -7.193, -3.02], [-7.596, -10.19, -2.931], [-4.557, -10.19, -2.931], [-4.557, -4.382, -2.931], [-1.519, -4.382, -2.931], [-6.076, -10.147, -1.897], [-3.038, -10.147, -1.897], [-3.038, -4.339, -1.897], [-6.076, -4.339, -1.897], [-4.557, -1.52, -1.087], [-1.519, -1.52, -1.087], [-4.557, -7.328, -1.087], [-7.596, -7.328, -1.087], [-3.038, -2.729, -1.02], [-6.076, -2.729, -1.02], [-3.038, -8.537, -1.02], [-6.076, -8.537, -1.02], [-3.038, -0.118, -0.913], [-6.076, -0.118, -0.913], [-3.038, -5.926, -0.913], [-6.076, -5.926, -0.913], [-4.557, -1.303, 0.913], [-1.519, -1.303, 0.913], [-4.557, -7.111, 0.913], [-7.596, -7.111, 0.913], [-7.596, -10.308, 1.02], [-4.557, -10.308, 1.02], [-4.557, -4.5, 1.02], [-1.519, -4.5, 1.02], [-6.076, -11.517, 1.087], [-3.038, -11.517, 1.087], [-3.038, -5.709, 1.087], [-6.076, -5.709, 1.087], [-4.557, -2.89, 1.897], [-1.519, -2.89, 1.897], [-4.557, -8.698, 1.897], [-7.596, -8.698, 1.897], [-3.038, -2.847, 2.931], [-6.076, -2.847, 2.931], [-3.038, -8.655, 2.931], [-6.076, -8.655, 2.931], [-3.038, -0.036, 3.02], [-6.076, -0.036, 3.02], [-3.038, -5.844, 3.02], [-6.076, -5.844, 3.02], [-4.557, -11.61, 4.054], [-7.596, -11.61, 4.054], [-1.519, -5.802, 4.054], [-4.557, -5.802, 4.054], [-3.038, -2.982, 4.864], [-6.076, -2.982, 4.864], [-3.038, -8.79, 4.864], [-6.076, -8.79, 4.864], [-1.519, -4.192, 4.931], [-4.557, -4.192, 4.931], [-7.596, -10.0, 4.931], [-4.557, -10.0, 4.931], [-1.522, -1.562, 5.091], [-4.545, -1.566, 5.085], [-7.594, -7.368, 5.09], [-4.568, -7.372, 5.082], [-3.03, -8.558, 6.904], [-6.072, -2.781, 6.912], [-6.075, -8.562, 6.93], [-3.038, -2.766, 6.946], [-6.039, -0.114, 7.043], [-4.575, -7.143, 7.01], [-4.552, -1.36, 7.016], [-3.07, -5.925, 7.067], [-1.475, -1.349, 7.022], [-7.622, -7.135, 7.025], [-6.097, -5.935, 7.121], [-3.014, -0.153, 7.162], [-2.964, -10.121, 7.898], [-6.054, -10.117, 7.946], [-3.088, -4.332, 7.957], [-6.108, -4.311, 7.98], [-4.6, -1.608, 8.944], [-1.416, -1.503, 8.968], [-4.574, -7.312, 8.969], [-4.488, -10.028, 8.995], [-7.655, -7.286, 8.985], [-7.567, -10.012, 9.051], [-1.572, -4.252, 9.056], [-4.59, -4.333, 9.101], [-3.016, -1.568, 9.77], [-6.096, -7.239, 9.903], [-3.096, -7.248, 9.982], [-6.032, -1.571, 10.059], [-6.044, -11.514, 10.692], [-4.42, -10.464, 10.806], [-8.97, -11.561, 10.93], [-7.547, -10.099, 11.02], [-6.179, -5.725, 11.014], [-1.625, -4.222, 11.015], [-3.046, -5.697, 11.058], [-4.644, -4.418, 11.087], [-3.037, -2.802, 11.193], [-6.145, -3.016, 11.238], [-3.017, -8.629, 11.298], [-6.176, -8.558, 11.275], [-7.492, -6.906, 12.494], [-3.077, -0.77, 12.723], [-4.601, -10.619, 12.722], [-7.465, -10.553, 12.893], [-4.658, -4.438, 12.996], [-1.604, -4.678, 13.087], [-4.6, -8.53, 13.286], [-9.084, -11.488, 14.002], [-6.193, -3.278, 13.98], [-2.973, -7.219, 14.077], [-1.579, -1.532, 14.156], [-4.578, -1.536, 14.168], [-6.3, -7.595, 14.134], [-3.303, -5.082, 14.43], [-7.745, -8.299, 15.584], [-3.098, -1.663, 15.857], [-4.132, -9.98, 16.221], [-4.834, -4.021, 16.844], [-4.81, -6.975, 17.709], [-1.644, -4.463, 17.742], [-6.162, -1.008, 17.914], [-6.292, -10.306, 18.191], [-7.778, -7.453, 18.486], [-3.21, -9.6, 18.691], [-2.948, -1.55, 18.776], [-1.237, -2.59, 20.985], [-4.677, -0.399, 20.947], [-4.596, -11.025, 21.018], [-7.094, -5.78, 20.942], [-4.297, -3.977, 20.021], [-6.982, -8.858, 21.278], [-3.884, -7.521, 20.834]]}, "structure_relaxed_in_r2scan": {"lattice_angstrom": [[-6.077, 0.0, 0.0], [-3.038, -11.616, 0.0], [3.199, 1.474, 38.95]], "species": ["Ga", "Tm", "Tm", "Tm", "Tm", "Tm", "Tm", "O", "O", "O", "O", "Tm", "Tm", "Tm", "Tm", "Ga", "Tm", "Ga", "O", "O", "O", "O", "Tm", "Ga", "Ga", "Ga", "Tm", "Tm", "O", "O", "O", "O", "O", "O", "O", "O", "Ga", "Ga", "Ga", "Ga", "Ga", "Ga", "Ga", "Ga", "O", "O", "O", "O", "O", "O", "O", "O", "O", "O", "O", "O", "O", "O", "O", "O", "Ga", "Ga", "Ga", "Ga", "Ga", "Ga", "Ga", "Ga", "O", "O", "O", "O", "O", "O", "O", "O", "Ga", "Ga", "Ga", "Ga", "Ga", "Ga", "Ga", "Ga", "O", "O", "O", "O", "O", "O", "O", "O", "O", "O", "O", "O", "O", "O", "O", "O", "Ga", "Ga", "Ga", "Ga", "Ga", "Ga", "Ga", "Ga", "O", "O", "O", "O", "O", "O", "O", "O", "Ga", "Ga", "Ga", "Ga", "Ga", "Ga", "Ga", "Ga", "O", "O", "O", "O", "O", "O", "O", "O", "O", "O", "O", "O", "O", "Ga", "Ga", "O", "Ga", "Ga", "O", "O", "Ga", "Ga", "Ga", "Ga", "O", "O", "O", "O", "O", "O", "O", "O", "Ga", "Ga", "Ga", "Ga", "O", "Ga", "O", "Ga", "O", "Ga", "O", "Ga", "O", "O", "O", "O", "Tm", "Tm", "O", "O", "O", "O", "Tm", "Tm", "Tm", "O", "O", "O", "O", "Tm", "Tm", "Tm", "Ga", "Ga", "Tm", "Tm", "Tm", "Tm", "Ga", "Ga", "Ga", "Tm", "Tm", "Tm", "Tm", "Tm", "Tm", "Tm"], "cartesian_positions_angstrom": [[-2.904, -3.867, -15.598], [-2.365, -0.747, -15.601], [-5.379, -8.415, -15.325], [-2.557, -6.915, -16.233], [-6.33, -4.935, -15.885], [-5.249, -2.115, -15.278], [-8.519, -10.311, -15.011], [-7.391, -8.745, -16.018], [-4.651, -10.436, -15.001], [-5.914, -6.464, -14.395], [-0.467, -0.929, -13.809], [-1.674, -2.671, -12.966], [-7.338, -6.359, -12.762], [-4.32, -5.338, -13.334], [-4.878, -10.905, -12.801], [-3.5, -8.154, -12.764], [-4.784, -1.099, -12.24], [-7.566, -9.642, -12.246], [-2.686, -1.104, -11.74], [-5.587, -5.95, -11.632], [-1.982, -4.522, -11.686], [-6.358, -2.207, -11.311], [-6.238, -4.233, -10.447], [-3.188, -10.169, -10.468], [-6.045, -10.056, -10.292], [-3.4, -4.232, -10.308], [-1.526, -1.097, -9.794], [-4.566, -7.009, -9.994], [-3.06, -5.709, -9.13], [-6.108, -11.425, -8.997], [-3.08, -11.437, -8.981], [-5.965, -5.713, -8.971], [-3.17, -8.648, -8.941], [-5.988, -8.611, -8.898], [-2.878, -2.845, -8.871], [-6.169, -2.821, -8.727], [-7.636, -8.613, -7.968], [-4.522, -2.807, -7.863], [-4.549, -8.736, -7.661], [-1.506, -2.902, -7.537], [-3.031, -5.822, -7.171], [-6.138, -11.577, -7.114], [-9.07, -11.605, -7.118], [-6.071, -5.863, -7.116], [-4.524, -7.049, -7.016], [-7.613, -7.062, -7.022], [-1.547, -1.174, -7.064], [-4.541, -1.232, -6.96], [-4.509, -4.401, -6.887], [-7.612, -10.171, -6.899], [-1.531, -4.522, -6.809], [-4.579, -10.289, -6.798], [-3.015, -11.463, -5.066], [-6.088, -11.452, -5.049], [-6.044, -5.656, -5.071], [-3.037, -5.65, -5.046], [-3.038, -8.846, -4.931], [-6.076, -8.846, -4.931], [-6.076, -3.038, -4.931], [-3.038, -3.038, -4.931], [-7.596, -10.055, -4.864], [-4.557, -10.055, -4.864], [-4.557, -4.247, -4.864], [-1.519, -4.247, -4.864], [-6.076, -1.428, -4.054], [-3.038, -1.428, -4.054], [-6.076, -7.236, -4.054], [-3.038, -7.236, -4.054], [-4.557, -1.385, -3.02], [-1.519, -1.385, -3.02], [-4.557, -7.193, -3.02], [-7.596, -7.193, -3.02], [-7.596, -10.19, -2.931], [-4.557, -10.19, -2.931], [-4.557, -4.382, -2.931], [-1.519, -4.382, -2.931], [-6.076, -10.147, -1.897], [-3.038, -10.147, -1.897], [-3.038, -4.339, -1.897], [-6.076, -4.339, -1.897], [-4.557, -1.52, -1.087], [-1.519, -1.52, -1.087], [-4.557, -7.328, -1.087], [-7.596, -7.328, -1.087], [-3.038, -2.729, -1.02], [-6.076, -2.729, -1.02], [-3.038, -8.537, -1.02], [-6.076, -8.537, -1.02], [-3.038, -0.118, -0.913], [-6.076, -0.118, -0.913], [-3.038, -5.926, -0.913], [-6.076, -5.926, -0.913], [-4.557, -1.303, 0.913], [-1.519, -1.303, 0.913], [-4.557, -7.111, 0.913], [-7.596, -7.111, 0.913], [-7.596, -10.308, 1.02], [-4.557, -10.308, 1.02], [-4.557, -4.5, 1.02], [-1.519, -4.5, 1.02], [-6.076, -11.517, 1.087], [-3.038, -11.517, 1.087], [-3.038, -5.709, 1.087], [-6.076, -5.709, 1.087], [-4.557, -2.89, 1.897], [-1.519, -2.89, 1.897], [-4.557, -8.698, 1.897], [-7.596, -8.698, 1.897], [-3.038, -2.847, 2.931], [-6.076, -2.847, 2.931], [-3.038, -8.655, 2.931], [-6.076, -8.655, 2.931], [-3.038, -0.036, 3.02], [-6.076, -0.036, 3.02], [-3.038, -5.844, 3.02], [-6.076, -5.844, 3.02], [-4.557, -11.61, 4.054], [-7.596, -11.61, 4.054], [-1.519, -5.802, 4.054], [-4.557, -5.802, 4.054], [-3.038, -2.982, 4.864], [-6.076, -2.982, 4.864], [-3.038, -8.79, 4.864], [-6.076, -8.79, 4.864], [-1.519, -4.192, 4.931], [-4.557, -4.192, 4.931], [-7.596, -10.0, 4.931], [-4.557, -10.0, 4.931], [-1.534, -1.58, 5.043], [-4.569, -1.58, 5.042], [-7.606, -7.381, 5.043], [-4.573, -7.381, 5.043], [-3.04, -8.566, 6.862], [-6.083, -2.772, 6.888], [-6.078, -8.566, 6.878], [-3.042, -2.76, 6.896], [-6.09, -0.134, 6.963], [-4.563, -7.147, 7.017], [-4.584, -1.36, 7.029], [-3.049, -5.933, 6.992], [-1.518, -1.359, 7.03], [-7.609, -7.147, 7.017], [-6.088, -5.938, 7.028], [-3.054, -0.159, 7.005], [-3.054, -10.147, 7.86], [-6.093, -10.154, 7.862], [-3.053, -4.336, 7.907], [-6.092, -4.332, 7.942], [-4.613, -1.468, 8.974], [-1.487, -1.467, 8.977], [-4.528, -7.308, 8.946], [-4.571, -10.124, 8.917], [-7.622, -7.309, 8.948], [-7.613, -10.12, 8.918], [-1.546, -4.291, 8.982], [-4.561, -4.292, 8.98], [-3.052, -1.51, 9.892], [-6.074, -7.327, 9.902], [-3.037, -7.158, 9.99], [-6.088, -1.438, 10.082], [-6.094, -11.508, 10.896], [-4.582, -10.145, 10.851], [-9.129, -11.425, 10.999], [-7.612, -10.133, 10.855], [-6.084, -5.717, 10.854], [-1.581, -4.255, 10.966], [-3.048, -5.648, 11.037], [-4.527, -4.262, 10.962], [-3.057, -2.946, 11.052], [-6.09, -2.996, 11.125], [-3.044, -8.781, 11.011], [-6.068, -8.852, 11.002], [-6.093, -6.139, 12.955], [-3.067, -0.344, 13.008], [-4.639, -10.272, 13.066], [-7.587, -10.237, 13.071], [-4.664, -4.529, 12.944], [-1.469, -4.496, 12.961], [-3.095, -8.622, 13.211], [-9.146, -11.518, 14.272], [-6.098, -3.116, 13.927], [-1.573, -7.302, 13.803], [-1.527, -1.486, 14.003], [-4.611, -1.476, 13.99], [-4.62, -7.345, 13.883], [-3.081, -5.454, 14.077], [-6.15, -9.01, 14.496], [-3.064, -1.92, 15.647], [-3.155, -9.519, 16.204], [-4.662, -4.295, 16.493], [-4.52, -7.116, 17.498], [-1.528, -4.607, 17.219], [-5.817, -1.323, 17.871], [-5.954, -10.505, 17.571], [-7.439, -7.81, 17.328], [-2.89, -9.621, 18.634], [-2.668, -1.69, 18.442], [-0.999, -2.86, 20.687], [-4.261, -1.038, 20.868], [-4.285, -11.149, 20.632], [-7.273, -6.272, 19.978], [-4.209, -4.209, 19.493], [-7.112, -9.318, 20.754], [-4.108, -7.783, 20.848]]}}], "notes_on_the_results": {"notes": ["in cell 1 one or more of the contact's atoms have at least four O neighbours, as in their oxide, which the mixed layer's thickness can miss; the barrier is that of this reacted interface", "in cell 1 none of the contact's atoms is clear of the semiconductor's, so the Fermi level is the reacted layer's, which needn't be a metal", "the relaxation of cell 1 stopped before it had settled, so those values aren't a fully relaxed interface's", "a thin film of so reactive a metal may not keep the strain whose energy is taken out of the interface energy, and that strain energy is worth about 0.2 J/m², or 3% of the interface energy", "in the cell part of the thin contact has sheared or left its crystal's sites, and the interface energy includes what that gained", "at electron barriers under 0.31 eV the Fermi level is inside r²SCAN's own conduction band, whose electrons may hold the barrier up", "in its cell the two crystals have mixed, so the interface isn't abrupt: the barrier there is that of the mixed layer found, and not of the contact's own crystal and face, and the interface energy includes the heat of that reaction, as far as this thin cell and short search let it go", "the search could add or remove atoms at the chemical potentials given, as if from a reservoir, and the interface energy includes what that gained; had the two crystals been their only source, with pure elements left over, the same cells would give −5.90 J/m², or less if those elements reacted in turn", "the learned potential has this contact's own cell up to 4% from r²SCAN's, so its choice of cells is less sure", "the valence edge is the highest level on the k-mesh, without spin–orbit coupling, so the gap and the hole barrier may be a little over this method's converged values", "the bulk lattices, and any relaxation that isn't's, with its printed forces, are from older builds, which hold a lanthanide's 4f shell in the core by other PAW files: pslibrary's, with an added f projector"]}, "run_times": ["structure search with the learned potential PET-MAD (204 atoms): 900 s on 16 vCPUs (Intel Xeon).", "r²SCAN relaxation (204 atoms): 2,102 s on 16 vCPUs (Intel Xeon).", "r²SCAN single point of a contact's cell (204 atoms): 93 s on 32 vCPUs (AMD EPYC).", "r²SCAN single point of the bulk semiconductor in the DFT code (10 atoms): 6 s on 16 vCPUs (AMD EPYC).", "r²SCAN single points of the bulk references in the DFT code, 4 runs (2 to 10 atoms): 6 to 19 s each on 8 vCPUs (AMD EPYC, Intel Xeon).", "r²SCAN relaxation of the bulk contact, strained and unstrained, in the DFT code (2 atoms): 27 s on 4 vCPUs (AMD EPYC)."]}